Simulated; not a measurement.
{"formula": "CaIr3Sn7", "space_group": "R-3c", "property": "Bader charges", "method": {"name": "r²SCAN, with Bader's analysis of the density", "program": "our DFT code", "known_error": "In our tests on over 100 crystals, our DFT code's and VASP's mean charges of an element differed by 0.01 e in the median, and by about 0.3 e at most, in perchlorates, where our DFT code's match a calculation with all the electrons."}, "notes": ["Sites are numbered by element in the order of the structure's list, and are given only where an element's atoms differ by 0.05 e or more.", "A Bader charge is not an oxidation state: in a salt it's usually smaller, and in an alloy it also counts how the atoms share the space.", "Our own script averages the atoms' charges, and gives any maximum of the density on a bond between two like atoms of a non-metal or metalloid to those atoms.", "Electrons between the atoms, as in an electride, count as an atom's unless the density has a maximum there.", "The values leave out spin–orbit coupling.", "The remaining notes are on the crystal's structure and ground state.", "r²SCAN puts grey tin, the reference for Sn, about 0.1 eV per atom too far below white tin, the metal (against the real difference in Mehl et al., arXiv:2010.07168). So a metal's formation energy can be about 0.1 eV too high for each Sn atom, as our fit to measured intermetallics also finds, with a wide scatter. That changes its energy above the hull only where elemental Sn is a competing phase."], "values": {"mean_charges_e": {"Ca": 1.45, "Ir": -1.33, "Sn": 0.36}, "charges_of_unlike_sites_e": {"Sn1": 0.47, "Sn2": 0.35}, "mean_basin_volumes_Å3": {"Ca": 14.2, "Ir": 25.1, "Sn": 20.8}}, "structure": {"cell": {"a": 8.511, "c": 22.496}, "sites": [["Ca", "6b", 0, 0, 0], ["Ir", "18e", 0.3198, 0, 0.25], ["Sn", "6a", 0, 0, 0.25], ["Sn", "36f", 0.0168, 0.2182, 0.1363]], "relaxed_in": "r²SCAN", "starting_structure": "a guess, made by putting other elements into another crystal's structure, and relaxing or resizing it with learned potentials"}, "ground_state": {"method": "r²SCAN", "program": "our DFT code", "energy_above_hull_meV_per_atom": 44, "magnetic_order": "none"}, "run_times": {"this_property": ["Our DFT code, r²SCAN single point with Bader charges (22 atoms, 6×6×6 k-mesh): 35 s on 16 vCPUs (Intel Xeon)."]}}